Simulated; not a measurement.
{"formula": "Ba3ZnFe2O9", "space_group": "P-3m1", "property": "magnetic moments under pressure", "method": {"name": "r²SCAN+U (U = 2.5 eV on Fe), from cells of slightly less and more volume with the shape and atoms relaxed, at 0 K", "program": "dft", "known_error": "In our tests of r²SCAN on three strongly magnetic metals, the net moment's fall with pressure was within 12% of the measured one in two of them, but three times too small in YFe₂, and in 29 crystals whose d ln m/d ln V was 1 or more, another meta-GGA found no magnetic order in half, and typically differed by a factor of two in the rest."}, "notes": ["The remaining notes are on the crystal's structure and ground state.", "r²SCAN+U can choose the wrong magnetic order, or give one to a crystal that really has none."], "caution": "The crystal's structure or ground state is in some doubt; see the notes after the results.", "structure": {"cell": {"a": 5.614, "c": 6.894}, "sites": [["Ba", "1a", 0, 0, 0], ["Ba", "2d", "1/3", "2/3", 0.3326], ["Zn", "1b", 0, 0, 0.5], ["Fe", "2d", "1/3", "2/3", 0.8293], ["O", "3e", 0.5, 0, 0], ["O", "6i", 0.1743, 0.8257, 0.6777]], "relaxed_in": "r²SCAN+U (U = 2.5 eV on Fe)", "starting_structure": "a calculated one from the Alexandria database"}, "values": {"log_moment_slope_with_log_volume": 0.85, "hydrostatic_bulk_modulus_GPa": 126}, "ground_state": {"method": "r²SCAN+U", "program": "dft", "energy_above_hull_meV_per_atom": 84, "magnetic_order": "ferromagnetic"}, "notes_on_the_results": {"notes": ["With 2% less and more volume (steps of 0.02 in ln V), and the shape and atoms relaxed, in the same magnetic order, the pressure changes by +2.67 and −2.38 GPa, which is a bulk modulus of 126 GPa. Each 1% of volume changes a by 0.33% and c by 0.35%.", "The integral of the spin density's size, which is 0.58 μB per atom, changes by −1.61% when squeezed and by +1.79% when stretched, so d ln m/d ln V is 0.85. The net moment changes by −0.123 and +0.185 μB per formula unit.", "The remaining notes are on the crystal's structure and ground state.", "The crystal comes out as a metal with its U, which suits insulators: a U favours moments, and an order of charges or orbitals that would open a gap can be missed."]}, "run_times": {"this_property": ["r²SCAN+U relaxation in a fixed cell, 5 runs (15 atoms, 525 k-points, spin-polarised): from 23 s (5 steps) to 53 s (3 steps) on 16 vCPUs, summing to 2.8 min."]}}